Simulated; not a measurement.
{"title": "Si₃H₈(g) + H* → Si₂H₅* + SiH₄(g), at a surface Ge atom next to Si on H-covered Si(001)-2×1", "sort": "exchange with a surface group", "process": "epitaxy on Si from the vapour, or its doping, pretreatment or contamination", "equation": "Si₃H₈(g) + H* → Si₂H₅* + SiH₄(g)", "surface": "H-covered Si(001)-2×1: rows of dimers, eight to a cell. Each dangling bond bears H. The site is the two atoms of one dimer (Ge and Si), which each bear H. The step takes place at the first of those two atoms. In the equation, * marks a group on the surface.", "molecules": ["trisilane"], "series": [{"series": "exchange with a surface group, as the reaction changes (crystal: Si; face: (001)-2×1; cover of the other sites: H; at a surface Ge atom next to Si)", "what_changes": "the reaction", "here": "Si₃H₈(g) + H* → Si₂H₅* + SiH₄(g)"}, {"series": "exchange with a surface group, as the site's atoms change (reaction: Si₃H₈(g) + H* → Si₂H₅* + SiH₄(g); crystal: Si; face: (001)-2×1; cover of the other sites: H)", "what_changes": "the site's atoms", "here": "at a surface Ge atom next to Si"}], "method": {"slab": "The slab has 7 atomic layers, and was built at the bulk's r²SCAN+rVV10 lattice constants. Its lowest two layers are held, as is the underside's ending of H. The top's reconstruction and cover were chosen, and weren't tested against others. For this record DFT relaxed all but the 64 held atoms of the slab's 160 (GeSi₁₁₁H₄₈), in a periodic cell of 15.37 by 15.37 Å at 90° (2.36 nm²) that is 27.5 Å high.", "dft": "Plane-wave PAW DFT in our DFT code, with a cutoff of 510 eV (around which the plane waves fade out), the single k-point (0.25, 0.25), Gaussian smearing of 0.02 eV and a dipole correction. Each gas is one molecule in a box, at the same cutoff. Structures were converged on r²SCAN+rVV10's own forces, to 0.03 eV/Å unless a doubt says otherwise, by our optimiser, in which a learned potential only chooses the next point. Each energy is then a single point with a search for lower electronic states, magnetic ones included. The values in HSE06-D3(BJ), rev-vdW-DF2, RPBE and ωB97M-V are such single points on r²SCAN+rVV10's structures, and not those methods' own minima or saddles. RPBE has no dispersion term, so can put a state that dispersion binds, as it does a large adsorbed molecule, far too high.", "search": "Paths were searched with the potential PET-MAD (PET-MAD-S 1.6, learned from r²SCAN without spin), with D3(BJ) added. From 2 choices of reacting atoms it relaxed 112 poses with the bonds half made, tried to climb from 16 of them to saddles, and drove the bonds from 10 other starts, and found 3 paths, repeats included. The choices were of these sorts: the two bonds swap partners; the molecule's Si atom gives one of its own H atoms to the leaving group, and takes the surface's. 2 of the lowest paths were then tried in DFT. The record gives one that runs downhill from the gas if there is one, and otherwise the lowest, preferring those without side reactions. Each saddle has a negative curvature in DFT, and was followed down on both sides. A lower path, or another reaction altogether, may exist. Any barrier between the gas and the path's start wasn't searched for in DFT.", "clusters": "A value “on a cluster” is the slab's in ωB97M-V, plus the named method's less ωB97M-V's on H18GeSi6, which is cut from each structure around the reacting atoms, with H on its 8 cut bonds. A gas is its own cluster. Those runs are our DFT code's, all-electron and scalar-relativistic, with the functionals in x2c-TZVPPall with added diffuse functions, and with no counterpoise correction. CCSD(T) is on restricted Hartree–Fock orbitals, with a frozen core and frozen natural orbitals, in x2c-TZVPPall, and MP2 adds the step to x2c-QZVPPall with diffuse functions, without extrapolating. Whatever the cluster leaves out, such as most of a molecule's binding by dispersion, stays the hybrid's. As a test of the cut, the change from r²SCAN+rVV10 to ωB97M-V in the barrier differs by 0.05 eV between cluster and slab, or 3% of that value.", "zero_point_terms": "They are harmonic, from the vibrations of 17 atoms at and around the reacting bonds, with all the others held. Each is for r²SCAN+rVV10's own states, and needn't suit a method whose value is between others.", "warnings": "The optimiser's points go through the program's interface for dynamics, which can warn of a trajectory's energy whenever the search jumps to an unrelated structure. A real change of electronic state at a given structure shows against its single point, and is then listed as a doubt."}, "known_errors": ["This sort of step hasn't been checked against measurements. Where 17 of our saddles' energies from the gas were set against experiments, mostly for small molecules on silicon and metals, r²SCAN+rVV10 was off by 0.38 eV on average (70% of their mean size), and too low in 16. On the same structures the error was 0.30 eV (55%) in rev-vdW-DF2, 0.28 eV (51%) in RPBE.", "In 94 random steps of this kind, a second search with two to four times the tries found a path more than 0.1 eV lower, or one with no barrier, in 6, where barriers averaged 1.0 eV. Six slower ones hadn't ended, and neither search can find a mechanism that wasn't among its routes.", "On our structures, mostly of non-metals, VASP's single points repeated 133 of r²SCAN+rVV10's barriers to 0.008 eV on average (1% of their mean size), and 159 reaction energies to 0.012 eV (1%). A finer k-mesh moved such values by under 0.01 eV on average (under 1%), and by 0.17 eV at most.", "Energies are electronic ones, extrapolated to no smearing, with no zero-point, thermal or entropy terms and no spin–orbit coupling. They hold for this slab and coverage, and the slab's size wasn't varied for this case."], "reacting_bonds": {"site_and_mechanism": "the molecule's Si atom gives one of its own H atoms to the leaving group, and takes the surface's", "bonds_to_form": ["Si161–Ge11", "Si161–H159", "H170–Si162"], "bonds_to_break": ["Si161–Si162", "Si161–H170", "Ge11–H159"]}, "outcome": "One saddle was found on the path.", "values": [{"quantity": "barrier", "definition": "The energy of the saddle less that of the adsorbed complex. The path itself starts 0.11 eV above the latter, and no barrier between those two was calculated.", "eV": {"r²SCAN+rVV10": 1.83, "CCSD(T) on a cluster": 1.95, "HSE06-D3(BJ)": 1.82, "rev-vdW-DF2": 1.7, "RPBE": 1.58, "ωB97M-V": 1.83}, "agreement": "The slab's 4 methods with dispersion span 0.13 eV, or 7% of r²SCAN+rVV10's value.", "zero_point_term_to_add_eV": {"r²SCAN+rVV10": -0.05}}, {"quantity": "saddle's energy from the gas", "definition": "The energy of the saddle less that of the reactants apart. It's negative where the saddle lies below the gas's level.", "eV": {"r²SCAN+rVV10": 1.4, "CCSD(T) on a cluster": 1.35, "HSE06-D3(BJ)": 1.16, "rev-vdW-DF2": 1.26, "RPBE": 2.04, "ωB97M-V": 1.22}, "agreement": "The slab's 4 methods with dispersion agree on the sign, and span 0.24 eV, or 17% of r²SCAN+rVV10's value. RPBE, without dispersion, has the same sign as r²SCAN+rVV10.", "zero_point_term_to_add_eV": {"r²SCAN+rVV10": -0.01}}, {"quantity": "reverse barrier", "definition": "The energy of the saddle less that of the path's end.", "eV": {"r²SCAN+rVV10": 2.11, "CCSD(T) on a cluster": 2.25, "HSE06-D3(BJ)": 2.1, "rev-vdW-DF2": 1.99, "RPBE": 1.89, "ωB97M-V": 2.13}, "agreement": "The slab's 4 methods with dispersion span 0.14 eV, or 7% of r²SCAN+rVV10's value.", "zero_point_term_to_add_eV": {"r²SCAN+rVV10": -0.05}}, {"quantity": "largest rise", "definition": "Each method's own largest rise from one state to a later one, between the reactants and the products, among the states that it calculated. In r²SCAN+rVV10 it's from the adsorbed complex to the saddle.", "eV": {"r²SCAN+rVV10": 1.83, "CCSD(T) on a cluster": 1.95, "HSE06-D3(BJ)": 1.82, "rev-vdW-DF2": 1.7, "RPBE": 2.04, "ωB97M-V": 1.83}, "agreement": "The slab's 4 methods with dispersion span 0.13 eV, or 7% of r²SCAN+rVV10's value.", "zero_point_term_to_add_eV": {"r²SCAN+rVV10": -0.05}}, {"quantity": "adsorption energy", "definition": "The energy of the adsorbed complex less that of the reactants apart. It's negative where the gas binds, before it reacts. Only places near the reacting sites were searched.", "eV": {"r²SCAN+rVV10": -0.42, "CCSD(T) on a cluster": -0.6, "HSE06-D3(BJ)": -0.66, "rev-vdW-DF2": -0.44, "RPBE": 0.45, "ωB97M-V": -0.61}, "agreement": "The slab's 4 methods with dispersion agree on the sign, and span 0.24 eV, or 57% of r²SCAN+rVV10's value. RPBE, without dispersion, has the opposite sign to r²SCAN+rVV10.", "zero_point_term_to_add_eV": {"r²SCAN+rVV10": 0.04}}, {"quantity": "reaction energy", "definition": "The energy of the products apart less that of the reactants apart. It's negative where the step releases energy. The surface after was relaxed from this path's end, and may not be in its lowest form.", "eV": {"r²SCAN+rVV10": -0.5, "CCSD(T) on a cluster": -0.63, "HSE06-D3(BJ)": -0.66, "rev-vdW-DF2": -0.54, "RPBE": -0.04, "ωB97M-V": -0.62}, "agreement": "The slab's 4 methods with dispersion agree on the sign, and span 0.16 eV, or 32% of r²SCAN+rVV10's value. RPBE, without dispersion, has the same sign as r²SCAN+rVV10.", "zero_point_term_to_add_eV": {"r²SCAN+rVV10": 0.0}}, {"quantity": "reaction energy before anything leaves", "definition": "The energy of the path's end less that of the reactants apart.", "eV": {"r²SCAN+rVV10": -0.71, "CCSD(T) on a cluster": -0.89, "HSE06-D3(BJ)": -0.95, "rev-vdW-DF2": -0.74, "RPBE": 0.15, "ωB97M-V": -0.9}, "agreement": "The slab's 4 methods with dispersion agree on the sign, and span 0.24 eV, or 34% of r²SCAN+rVV10's value. RPBE, without dispersion, has the opposite sign to r²SCAN+rVV10.", "zero_point_term_to_add_eV": {"r²SCAN+rVV10": 0.04}}, {"quantity": "desorption energy of what leaves", "definition": "The energy of the products apart less that of the path's end. It includes the surface's relaxation afterwards, and no barrier to it was searched for.", "eV": {"r²SCAN+rVV10": 0.21, "CCSD(T) on a cluster": 0.26, "HSE06-D3(BJ)": 0.29, "rev-vdW-DF2": 0.2, "RPBE": -0.19, "ωB97M-V": 0.28}, "agreement": "The slab's 4 methods with dispersion agree on the sign, and span 0.09 eV, or 43% of r²SCAN+rVV10's value. RPBE, without dispersion, has the opposite sign to r²SCAN+rVV10.", "zero_point_term_to_add_eV": {"r²SCAN+rVV10": -0.05}}], "rate_constants": {"about": "log₁₀ of rates in s⁻¹ over one saddle at one site, by harmonic transition-state theory. Each takes its method's energies, and r²SCAN+rVV10's quantum vibrations of the atoms that the zero-point terms cover, with those under 50 cm⁻¹ raised to that. The spread is that of the methods with dispersion. It isn't the whole error, since tunnelling, other paths, anharmonic motion and the other atoms' entropy are left out. None is given where a barrier is too low for the theory, or from a molecule that the method binds by under 3kT. They haven't been checked against measurements, and aren't rates of growth or etching.", "tables": [{"of": "From the gas over the saddle. It's for a free site and an ideal gas at 1 Torr, and holds while adsorbed molecules mostly desorb again. None is given where they would mostly fill the site.", "rates": [{"celsius": 400, "log10_per_second": {"r²SCAN+rVV10": -9.6, "CCSD(T) on a cluster": -9.2, "HSE06-D3(BJ)": -7.8, "rev-vdW-DF2": -8.5, "RPBE": -14.3, "ωB97M-V": -8.3}, "spread_in_decades": 1.8}, {"celsius": 600, "log10_per_second": {"r²SCAN+rVV10": -7.0, "CCSD(T) on a cluster": -6.7, "HSE06-D3(BJ)": -5.6, "rev-vdW-DF2": -6.2, "RPBE": -10.7, "ωB97M-V": -6.0}, "spread_in_decades": 1.4}, {"celsius": 800, "log10_per_second": {"r²SCAN+rVV10": -5.4, "CCSD(T) on a cluster": -5.1, "HSE06-D3(BJ)": -4.2, "rev-vdW-DF2": -4.7, "RPBE": -8.3, "ωB97M-V": -4.5}, "spread_in_decades": 1.2}, {"celsius": 1000, "log10_per_second": {"r²SCAN+rVV10": -4.2, "CCSD(T) on a cluster": -4.0, "HSE06-D3(BJ)": -3.2, "rev-vdW-DF2": -3.6, "RPBE": -6.7, "ωB97M-V": -3.5}, "spread_in_decades": 1.0}]}, {"of": "From the adsorbed complex over the saddle. The molecule can desorb instead, so this doesn't rank gases by how readily they react.", "rates": [{"celsius": 400, "log10_per_second": {"r²SCAN+rVV10": -0.4, "CCSD(T) on a cluster": -1.4, "HSE06-D3(BJ)": -0.4, "rev-vdW-DF2": 0.5, "RPBE": null, "ωB97M-V": -0.5}, "spread_in_decades": 1.9}, {"celsius": 600, "log10_per_second": {"r²SCAN+rVV10": 2.7, "CCSD(T) on a cluster": 1.9, "HSE06-D3(BJ)": 2.7, "rev-vdW-DF2": 3.4, "RPBE": null, "ωB97M-V": 2.6}, "spread_in_decades": 1.5}, {"celsius": 800, "log10_per_second": {"r²SCAN+rVV10": 4.6, "CCSD(T) on a cluster": 4.0, "HSE06-D3(BJ)": 4.6, "rev-vdW-DF2": 5.2, "RPBE": null, "ωB97M-V": 4.6}, "spread_in_decades": 1.2}, {"celsius": 1000, "log10_per_second": {"r²SCAN+rVV10": 5.9, "CCSD(T) on a cluster": 5.4, "HSE06-D3(BJ)": 6.0, "rev-vdW-DF2": 6.4, "RPBE": null, "ωB97M-V": 5.9}, "spread_in_decades": 1.0}]}, {"of": "Backwards from the path's end over the saddle. The molecule can desorb instead, so this doesn't rank gases by how readily they react.", "rates": [{"celsius": 400, "log10_per_second": {"r²SCAN+rVV10": null, "CCSD(T) on a cluster": -4.3, "HSE06-D3(BJ)": -3.2, "rev-vdW-DF2": null, "RPBE": null, "ωB97M-V": -3.4}}, {"celsius": 600, "log10_per_second": {"r²SCAN+rVV10": null, "CCSD(T) on a cluster": null, "HSE06-D3(BJ)": 0.3, "rev-vdW-DF2": null, "RPBE": null, "ωB97M-V": 0.1}}]}]}, "notes": ["HSE06-D3(BJ)'s values are less sure, since the program warned of the saddle (dispersion reference change)."], "states": {"about": "All of these are r²SCAN+rVV10's, unless a key names another method. An atom's number is its place in the cell, and a bonded neighbour is any atom within about 1.3 times the sum of the covalent radii, which at a saddle can be a mere contact. Energies count from the surface before the step, with any arriving gas far away. An imaginary wavenumber is from DFT's curvature along a direction that the optimiser's model gave, so its size is a lower limit. Stiff vibrations are the harmonic ones above 1300 cm⁻¹, of the atoms around the reacting bonds alone. Bader's charges are left out where their basins were doubtful, and on a slab with covalent bonds between like atoms, where their signs can mislead. Löwdin's are on another scale, and are too positive by the electrons that their orbitals miss, as their mean shows. A slab's gap and edges are those of the whole thin slab at its k-points, surface states and underside included, so they aren't the material's own. Those points omit Γ, so they can overstate even the slab's gap, and serve only to compare states. Where a molecule has no bound empty level, its LUMO is a state of its box. The dipole is the whole cell's, and is positive where its positive end is on top.", "in_order": [{"state": "the surface before the step", "is": "a minimum", "lengths_Å": {"Ge11–H159": 1.54}, "stiff_vibrations_per_cm": [2064, 2160], "bonded_neighbours_Å": {"Ge11": "H159 1.54, Si23 2.39, Si27 2.39, Si12 2.45", "H159": "Ge11 1.54"}, "loewdin_charges_e": {"Ge11": 0.03, "H159": -0.01, "mean of all atoms": 0.04}, "gap_eV": {"r²SCAN+rVV10": 1.98, "HSE06-D3(BJ)": 2.44}, "band_edges_from_the_vacuum_eV": {"r²SCAN+rVV10": {"highest_filled": -5.37, "lowest_empty": -3.39}, "HSE06-D3(BJ)": {"highest_filled": -5.62, "lowest_empty": -3.18}}, "dipole_e_Å": 0.21}, {"state": "the arriving gas", "is": "a molecule of Si₃H₈", "lengths_Å": {"H170–Si162": 3.16, "Si161–Si162": 2.34, "Si161–H170": 1.49}, "stiff_vibrations_per_cm": [2191, 2198, 2209, 2213, 2217, 2218, 2220, 2222], "bonded_neighbours_Å": {"Si161": "H171 1.49, H170 1.49, Si162 2.34, Si166 2.34", "Si162": "H163 1.48, H165 1.49, H164 1.49, Si161 2.34", "H170": "Si161 1.49"}, "loewdin_charges_e": {"Si161": 0.24, "Si162": 0.4, "H170": -0.06, "mean of all atoms": 0.05}, "homo_lumo_gap_eV": {"r²SCAN+rVV10": 6.35, "HSE06-D3(BJ)": 6.88}}, {"state": "the adsorbed complex", "is": "a minimum off the path, the lowest that was found with the gas whole, which may lie at another site", "energy_eV": -0.42, "lengths_Å": {"H170–Si162": 3.18, "Si161–Si162": 2.35, "Si161–H170": 1.49, "Si162–H154": 2.73, "Si161–H154": 2.79}, "bonded_neighbours_Å": {"H154": "Si10 1.49", "Si161": "H170 1.49, H171 1.49, Si166 2.34, Si162 2.35", "Si162": "H164 1.49, H165 1.49, H163 1.49, Si161 2.35", "H170": "Si161 1.49"}, "loewdin_charges_e": {"H154": -0.08, "Si161": 0.22, "Si162": 0.38, "H170": -0.05, "mean of all atoms": 0.04}, "gap_eV": {"r²SCAN+rVV10": 1.98, "HSE06-D3(BJ)": 2.43}, "dipole_e_Å": 0.18}, {"state": "the path's start", "is": "a minimum", "energy_eV": -0.31, "lengths_Å": {"Si161–Ge11": 4.07, "Si161–H159": 2.94, "H170–Si162": 3.16, "Si161–Si162": 2.34, "Si161–H170": 1.49, "Ge11–H159": 1.54}}, {"state": "the saddle", "is": "a saddle", "energy_eV": 1.4, "lengths_Å": {"Si161–Ge11": 3.09, "Si161–H159": 2.28, "H170–Si162": 1.6, "Si161–Si162": 2.84, "Si161–H170": 1.69, "Ge11–H159": 1.56}, "angles_deg": {"Si162–Si161–Ge11": 164, "H170–Si161–Ge11": 166, "H159–Ge11–Si161": 45, "Si162–Si161–H159": 136, "H170–Si161–H159": 165, "Ge11–H159–Si161": 106, "Si161–Si162–H170": 31, "Si161–H170–Si162": 119}, "imaginary_wavenumber_per_cm": 107, "bonded_neighbours_Å": {"Ge11": "H159 1.56, Si23 2.40, Si27 2.40, Si12 2.44", "H159": "Ge11 1.56", "Si161": "H171 1.51, H170 1.69, Si166 2.37, Si162 2.84", "Si162": "H165 1.48, H163 1.48, H164 1.48, H170 1.60, Si161 2.84", "H170": "Si162 1.60, Si161 1.69"}, "loewdin_charges_e": {"Ge11": 0.04, "H159": -0.03, "Si161": 0.01, "Si162": 0.65, "H170": -0.06, "mean of all atoms": 0.04}, "gap_eV": {"r²SCAN+rVV10": 1.92, "HSE06-D3(BJ)": 2.38}, "dipole_e_Å": 0.44}, {"state": "the path's end", "is": "a minimum", "energy_eV": -0.71, "lengths_Å": {"Si161–Ge11": 2.39, "Si161–H159": 1.49, "H170–Si162": 1.48, "Si161–Si162": 4.18, "Si161–H170": 3.12, "Ge11–H159": 3.14}, "bonded_neighbours_Å": {"Ge11": "Si161 2.39, Si23 2.40, Si27 2.40, Si12 2.45", "H159": "Si161 1.49", "Si161": "H171 1.49, H159 1.49, Si166 2.34, Ge11 2.39", "Si162": "H163 1.48, H164 1.48, H165 1.48, H170 1.48", "H170": "Si162 1.48"}, "loewdin_charges_e": {"Ge11": -0.1, "H159": -0.06, "Si161": 0.27, "Si162": 0.54, "H170": -0.12, "mean of all atoms": 0.04}, "gap_eV": {"r²SCAN+rVV10": 1.98, "HSE06-D3(BJ)": 2.43}, "dipole_e_Å": 0.25}, {"state": "the surface after the step", "is": "a minimum", "lengths_Å": {"Si161–Ge11": 2.39, "Si161–H159": 1.49, "Ge11–H159": 3.14}, "stiff_vibrations_per_cm": [2157, 2176, 2194, 2202, 2211, 2222], "bonded_neighbours_Å": {"Ge11": "Si161 2.39, Si23 2.40, Si27 2.40, Si12 2.45", "H159": "Si161 1.49", "Si161": "H171 1.49, H159 1.49, Si166 2.34, Ge11 2.39"}, "loewdin_charges_e": {"Ge11": -0.1, "H159": -0.06, "Si161": 0.28, "mean of all atoms": 0.04}, "gap_eV": {"r²SCAN+rVV10": 1.98, "HSE06-D3(BJ)": 2.43}, "band_edges_from_the_vacuum_eV": {"r²SCAN+rVV10": {"highest_filled": -5.35, "lowest_empty": -3.37}, "HSE06-D3(BJ)": {"highest_filled": -5.6, "lowest_empty": -3.16}}, "dipole_e_Å": 0.24}, {"state": "the leaving gas", "is": "a molecule of SiH₄", "lengths_Å": {"H170–Si162": 1.48}, "stiff_vibrations_per_cm": [2238, 2242, 2243, 2243], "bonded_neighbours_Å": {"Si162": "H170 1.48, H164 1.48, H165 1.48, H163 1.48", "H170": "Si162 1.48"}, "loewdin_charges_e": {"Si162": 0.56, "H170": -0.08, "mean of all atoms": 0.05}, "homo_lumo_gap_eV": {"r²SCAN+rVV10": 8.81, "HSE06-D3(BJ)": 9.0}}]}, "structures": {"about": "Positions in Å of the reacting groups and the atoms that hold them, with the vacuum along +z. The slab is periodic in its plane, so two bonded atoms may be printed a cell apart. The minima and saddles are r²SCAN+rVV10's.", "the path's start": "Ge11 8.40 7.67 15.02; Si12 10.85 7.68 15.00; Si23 7.79 5.74 13.75; Si27 7.79 9.63 13.79; H159 7.84 7.61 16.44; Si161 8.24 9.51 18.64; Si162 8.70 10.99 20.40; H163 9.99 10.68 21.05; H164 8.74 12.38 19.87; H165 7.62 10.90 21.42; Si166 6.08 9.99 17.85; H167 5.89 9.62 16.42; H168 5.08 9.25 18.66; H169 5.81 11.44 17.99; H170 9.26 9.69 17.58; H171 8.31 8.11 19.12", "the saddle": "Ge11 8.42 7.66 14.99; Si12 10.86 7.67 15.00; Si23 7.79 5.72 13.73; Si27 7.78 9.65 13.80; H159 7.82 7.54 16.42; Si161 8.75 9.23 17.63; Si162 8.67 10.06 20.35; H163 9.88 9.48 20.97; H164 8.49 11.47 20.76; H165 7.46 9.29 20.66; Si166 6.40 9.54 17.83; H167 5.83 9.63 16.45; H168 5.67 8.46 18.55; H169 6.07 10.83 18.51; H170 9.15 10.34 18.84; H171 8.95 8.08 18.59", "the path's end": "Ge11 8.38 7.67 15.05; Si12 10.84 7.68 15.00; Si23 7.80 5.75 13.74; Si27 7.79 9.62 13.78; H159 6.36 6.29 17.02; Si161 7.32 7.41 17.17; Si162 10.13 10.13 18.66; H163 11.60 9.97 18.67; H164 9.78 11.57 18.71; H165 9.54 9.43 19.82; Si166 6.11 9.32 17.77; H167 5.55 9.93 16.54; H168 4.99 8.99 18.69; H169 6.98 10.33 18.44; H170 9.59 9.54 17.41; H171 8.30 7.03 18.22"}, "run_times": ["relaxations with the learned potential PET-MAD and D3(BJ) (160 atoms): 20 s on 8 vCPUs (Intel Xeon).", "search for the step's paths with the learned potential PET-MAD and D3(BJ) (171 atoms): 5,573 s on 16 vCPUs (AMD EPYC).", "r²SCAN+rVV10 relaxation in our DFT code, with the learned potential PET-MAD choosing the steps, 5 runs (160 to 171 atoms): 52 to 152 s each on 16 vCPUs (AMD EPYC, Intel Xeon).", "r²SCAN+rVV10 single point in our DFT code, with a search for lower electronic states, 8 runs (160 to 171 atoms): 114 to 209 s each on 16 vCPUs (AMD EPYC).", "r²SCAN+rVV10 relaxation of a molecule in our DFT code, with the learned potential PET-MAD choosing the steps, 2 runs (5 to 11 atoms): 22 to 28 s each on 8 vCPUs (AMD EPYC).", "r²SCAN+rVV10 single point of a molecule in our DFT code, with a search for lower electronic states, 2 runs (5 to 11 atoms): 31 to 33 s each on 8 vCPUs (AMD EPYC).", "r²SCAN+rVV10 search for saddles and their ends in our DFT code, with the learned potential PET-MAD choosing the steps (171 atoms): 1,793 s on 16 vCPUs (Intel Xeon).", "rev-vdW-DF2 single point of a molecule in our DFT code, with a search for lower electronic states, 2 runs (5 to 11 atoms): 13 to 21 s each on 8 vCPUs (AMD EPYC).", "RPBE single point of a molecule in our DFT code, with a search for lower electronic states, 2 runs (5 to 11 atoms): 8 to 12 s each on 8 vCPUs (AMD EPYC).", "HSE06-D3(BJ) single point of a molecule in our DFT code, with a search for lower electronic states, 2 runs (5 to 11 atoms): 22 to 28 s each on 8 vCPUs (AMD EPYC).", "ωB97M-V single point of a molecule in our DFT code, with a search for lower electronic states, 2 runs (5 to 11 atoms): 58 to 118 s each on 8 vCPUs (AMD EPYC, Intel Xeon).", "rev-vdW-DF2 single point in our DFT code, with a search for lower electronic states (160 atoms): 94 s on 16 vCPUs (AMD EPYC).", "RPBE single point in our DFT code, with a search for lower electronic states (160 atoms): 91 s on 16 vCPUs (AMD EPYC).", "HSE06-D3(BJ) single point in our DFT code, with a search for lower electronic states (160 atoms): 21 s on one H200.", "ωB97M-V single point in our DFT code, with a search for lower electronic states (160 atoms): 73 s on one H200.", "rev-vdW-DF2 single points on 4 structures in our DFT code, with a search for lower electronic states (171 atoms): 372 s on 16 vCPUs (AMD EPYC).", "RPBE single points on 4 structures in our DFT code, with a search for lower electronic states (171 atoms): 345 s on 16 vCPUs (AMD EPYC).", "HSE06-D3(BJ) single points on 4 structures in our DFT code, with a search for lower electronic states (171 atoms): 95 s on one H200.", "ωB97M-V single points on 4 structures in our DFT code, with a search for lower electronic states (171 atoms): 287 s on one H200.", "r²SCAN+rVV10 force constants by finite differences in our DFT code, 5 runs (160 to 171 atoms): 641 to 2,095 s each on 16 vCPUs (AMD EPYC).", "r²SCAN+rVV10 force constants by finite differences in our DFT code, 2 runs (5 to 11 atoms): 90 to 328 s each on 8 vCPUs (AMD EPYC).", "single points of a molecule or a capped cluster in HSE06-D3(BJ), ωB97M-V, r²SCAN+rVV10, in a triple-zeta basis, in our DFT code, 7 runs (5 to 25 atoms): 5 to 37 s each on 8 vCPUs (AMD EPYC, Intel Xeon).", "CCSD(T) of a molecule or a capped cluster in a triple-zeta basis, with MP2 in a quadruple-zeta one, in our DFT code, 3 runs (5 to 14 atoms): 6 to 48 s each on 8 vCPUs (AMD EPYC).", "CCSD(T) of a molecule or a capped cluster in a triple-zeta basis, with MP2 in a quadruple-zeta one, in our DFT code, 4 runs (20 to 25 atoms): 81 to 295 s each on 16 vCPUs (AMD EPYC)."]}